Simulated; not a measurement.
{"formula": "AgCrTeF2", "space_group": "P4/mmm", "property": "band gap", "method": {"name": "HSE06, without phonons or spin–orbit coupling", "program": "dft", "known_error": "In our tests HSE06 left no gap in two magnets that are measured to have one of about 1 eV or more."}, "notes": ["The calculation keeps the crystal's symmetry, so it could miss a gap that needs orbitals or charges to order, or atoms to pair.", "The remaining notes are on the crystal's structure and ground state.", "Without a U, r²SCAN can turn an insulating oxide or halide with moments into a metal.", "r²SCAN can give a metal moments that are too large, or that the real one lacks, and can choose the wrong order."], "values": {"band_gap_eV": 0.0}, "structure": {"cell": {"a": 3.929, "c": 5.833}, "sites": [["Ag", "1a", 0, 0, 0], ["Cr", "1d", 0.5, 0.5, 0.5], ["Te", "1c", 0.5, 0.5, 0], ["F", "2e", 0, 0.5, 0.5]], "relaxed_in": "r²SCAN", "starting_structure": "a calculated one from the Alexandria database"}, "ground_state": {"method": "r²SCAN", "program": "dft", "energy_above_hull_meV_per_atom": 113, "band_gap_eV": 0.0, "band_gap_with_spin_orbit_eV": 0.0, "magnetic_order": "antiferromagnetic"}, "run_times": {"this_property": ["HSE06 single point with band energies, 2 runs (10 atoms, 5×5×5 k-mesh, bands at 7 k-points, spin-polarised): 4.0 to 7.5 min each on 16 vCPUs (AMD EPYC).", "PBEsol+U single point, 2 runs (10 atoms, 3×3×3 k-mesh, spin-polarised): 6 to 7 s each on 4 vCPUs (AMD EPYC).", "PBEsol+U search for the lowest filling of the orbitals (10 atoms, 3×3×3 k-mesh, spin-polarised, light settings): 55 s on 4 vCPUs (AMD EPYC).", "Together these used 3.1 vCPU-hours."]}}